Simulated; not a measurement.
{"subject": "A step of wet etching: the Si–O bond of SiF₂–O in the ring SiF₂O(SiH₂O)₂, attacked in water by HF, with 3 further water molecules", "context": "The cluster is a free molecule that stands for one site of strained SiO₂, with no lattice to hold it. The etchant is met in dilute HF. Clusters and etchants are crossed systematically, so this needn't be a workable etch, and one step's rate isn't a film's etch rate.", "cluster_smiles": "F[Si:1]1(F)O[SiH2]O[SiH2][O:2]1", "etchant_smiles": "[FH:3]", "numbered_atoms": "1 is the centre, 2 leaves it, and 3 or an atom like it attacks. Protons on N, O, S and halogens are free to move, so the names are of the starting forms.", "total_charge": 0, "method": {"search": "A learned potential (OrbMol-v2), with a correction for the solvent that we fitted to DFT, searched at random for the complexes, intermediates and saddles, with protons passing directly or by way of the other molecules. It kept only paths on which the named etchant breaks the named bond, though a water may bind the centre too, and which leave the cluster's other bonds whole. So an attack by another of the molecules, on another bond or on a capping group may be faster. Most of that search ran on a quicker network that we taught to copy the potential, which then refined the lowest. All structures are closed shells, so no path by way of radicals, or of the solid's own electrons and holes, was searched.", "structures_and_vibrations": "B3LYP-D4 in PySCF, in a C-PCM continuum of water with SMD's radii (but at least 2 Å for metals), then converged the lowest candidates, followed each saddle downhill to both its ends by relaxations in short steps, and gave the vibrations, by differences of its forces. Its basis is def2-SVP on H to F, and def2-TZVP on heavier atoms without the main groups' f functions, with diffuse functions on N, chalcogens and halogens. Every structure, vibration and energy here is from DFT or beyond. ", "energies": "Final energies are single points by PySCF, in the def2-TZVPD basis with density fitting, in SMD's continuum of water at 25 °C, with SMD18's radii for Br and I and at least 2 Å for each metal. Elements past Kr have def2's scalar-relativistic core potentials, and there is no other relativity, no spin–orbit coupling and no counterpoise correction. The second continuum is C-PCM, with 1.2 times the van der Waals radii (1.32 Å for H, and at least 2.4 Å for metals) and no surface tensions. The values in a vacuum are on the same structures. There most ions with two or more negative charges don't bind their last electrons, which only the basis holds in. CCSD(T) is a composite estimate of its basis limit in a vacuum, with ωB97M-V's solvation energy added: Hartree–Fock in quadruple zeta, MP2's correlation extrapolated from triple and quadruple zeta (both by PySCF), and Psi4's DLPNO-CCSD(T) less its local MP2 in triple zeta, with its normal cut-offs, but for a tight one on pairs and looser ones on triples. The bases are jun-cc-pV(n+d)Z for H, B to F and Al to Cl, cc-pwCVnZ for the d block, and aug-cc-pwCVnZ less its highest diffuse shell for the heavier p block, with core potentials from Cu on. The d block's outer cores and the heavier p block's d shells are correlated, and other cores are frozen. On 14 small reactions of ours, the local approximation was 0.014 eV (0.6% of their mean size) from canonical CCSD(T) on average, and at most 0.04 eV (3%), and bound every complex a little too weakly.", "charges_and_bond_orders": "Charges, Wiberg's bond orders (both in intrinsic atomic orbitals) and frontier levels are ωB97M-V's in SMD. Atoms are numbered by their lines in that point's own structure, and angles are in degrees.", "free_energies": "A free energy adds to each method's energy the zero-point and thermal terms of a rigid rotor and harmonic oscillator, with Grimme's free-rotor entropy for soft modes, at 1 mol/L. Each state is the lowest arrangement that was found for it, with no symmetry number or entropy of conformers, so values are for one bond. Changes of conformer and of hydrogen bonds, the moves of protons away from an intermediate's centre or within the reactants' and products' complexes, and a metal's uptake of water are all taken to be fast.", "barriers_and_rates": "The barrier is the largest rise in free energy along the path, from the separate reactants, their complex, or any intermediate that is reached before that rise's top. B3LYP-D4, with estimated thermal terms, judges which minima off the path are so reached. But where such a minimum seemed deep enough to raise the barrier, and its way in lay within about 30 kJ/mol of that top, ωB97M-V at 25 °C settles it for all methods. Every method's barrier is along the path that is lowest by ωB97M-V, which needn't be its own lowest. Rates are Eyring's, with no tunnelling or recrossing. The continuum is that of pure water at 25 °C at every temperature, which is a rough stand-in for a hot or concentrated bath, and its own entropy is counted in the energy. Bringing molecules together costs a gas's entropy here, so a barrier from the separate reactants probably grows too fast with temperature, by roughly 15 kJ/mol in 100 K, and these rates give no reliable activation energy."}, "known_errors": "These calculations missed their check against measurements, in every method. On 31 measured rates of molecules in water, ωB97M-V's barriers are 13 kJ/mol (17%) off on average, which is over a hundredfold in rate. It orders 49 of 53 clearly different pairs of molecules' rates rightly, but its differences are about as far off as the measured ones are large. Against 19 etch rates of Si, Ge and their compounds, each taken as one site's barrier, it's 27 kJ/mol (30%) off, and orders only 16 of 21 clear pairs rightly, so it doesn't predict selectivities. Its 22 activation energies are 30 kJ/mol (51%) too low on average. No molecule tested an oxidation, fluoride's attack on Si, or any bond of Si or Ge but Si–O, and nothing tested HfO₂, ZrO₂, a low-k film or any III–V compound but AlN. For Si–O bonds, ωB97M-V's barriers are 13 kJ/mol (19%) too high on average for four methylsiloxanes with H₃O⁺ and OH⁻, but 30 (30%) too low against six etch rates of silica. In our own tests, three new searches in place of the one, with an earlier and less thorough way of following them up, moved 102 barriers by 4 kJ/mol (6%) on average, 13 of them by over 10, and by at most 26. Converging and vibrating the structures again in a triple-zeta basis on every atom moved 21 smaller cases' barriers by 1.2 kJ/mol (1.4%) on average, and by at most 4. The forces leave out the grid's response. Adding it, on a finer grid, moved 34 structures' free energies by 0.3 kJ/mol on average (0.4% of a typical barrier), and by at most 3.", "separate_reactants": {"about": "The zero of every level is the cluster alone at 1 mol/L, and the etchant together with its waters at 1 mol/L, each in the continuum.", "cluster": {"centre": "Si2", "centre's_charge": 2.08, "centre's_neighbours": [{"atoms": "Si2–O8", "group": "O(Si), which leaves", "length_ang": 1.611, "bond_order": 0.76, "charge": -1.02, "hydrogen_bonds_accepted": 0}, {"atoms": "Si2–F1", "group": "F", "length_ang": 1.589, "bond_order": 0.66, "charge": -0.57, "hydrogen_bonds_accepted": 0, "angle_from_the_leaving_atom": 111}, {"atoms": "Si2–F3", "group": "F", "length_ang": 1.589, "bond_order": 0.66, "charge": -0.57, "hydrogen_bonds_accepted": 0, "angle_from_the_leaving_atom": 111}, {"atoms": "Si2–O4", "group": "O(Si)", "length_ang": 1.611, "bond_order": 0.76, "charge": -1.02, "hydrogen_bonds_accepted": 0, "angle_from_the_leaving_atom": 110}], "highest_filled_eV": -11.112, "lowest_empty_eV": 0.717}, "etchant_with_its_waters": {"molecules": "HF + 3 H₂O", "highest_filled_eV": -11.694}}, "mechanism": "associative: the centre takes a new group, and the bond breaks afterwards", "lowest_path_found": [{"point": "the reactants' complex", "molecules": "Si₃H₄O₃F₂ + HF + 3 H₂O", "free_energy_at_25_C_kJ_per_mol": {"ωB97M-V": 20.4, "PBE0-D3(BJ)": 23.8, "r²SCAN-D4": 16.8, "LC-ωPBE-D3(BJ)": 22.5, "ωB97M-V in C-PCM": 27.1}, "energy_without_thermal_terms_by_ωB97M-V_kJ_per_mol": -29.8, "centre": "Si2", "centre's_charge": 2.06, "centre's_neighbours": [{"atoms": "Si2–O8", "group": "O(Si), which leaves", "length_ang": 1.611, "bond_order": 0.76, "charge": -1.02, "hydrogen_bonds_accepted": 0}, {"atoms": "Si2–F1", "group": "F", "length_ang": 1.593, "bond_order": 0.65, "charge": -0.57, "hydrogen_bonds_accepted": 0, "angle_from_the_leaving_atom": 110}, {"atoms": "Si2–F3", "group": "F", "length_ang": 1.588, "bond_order": 0.66, "charge": -0.56, "hydrogen_bonds_accepted": 0, "angle_from_the_leaving_atom": 112}, {"atoms": "Si2–O4", "group": "O(Si)", "length_ang": 1.611, "bond_order": 0.76, "charge": -1.02, "hydrogen_bonds_accepted": 0, "angle_from_the_leaving_atom": 110}]}, {"point": "saddle 1", "what": "Between the two ends of its descents, Si2–F9 forms, H17 moves from F9 to O11 and H20 moves from O11 to O10.", "unstable_mode_per_cm": "198i", "that_mode_mostly_changes": ["Si2–F9", "F9–H17", "O11–H17"], "free_energy_at_25_C_kJ_per_mol": {"ωB97M-V": 40.8, "PBE0-D3(BJ)": 45.2, "r²SCAN-D4": 36.2, "LC-ωPBE-D3(BJ)": 42.8, "ωB97M-V in C-PCM": 49.6}, "energy_without_thermal_terms_by_ωB97M-V_kJ_per_mol": -13.7, "centre": "Si2", "centre's_charge": 2.02, "centre's_neighbours": [{"atoms": "Si2–O8", "group": "O(Si), which leaves", "length_ang": 1.634, "bond_order": 0.71, "charge": -1.01, "hydrogen_bonds_accepted": 1}, {"atoms": "Si2–F1", "group": "F", "length_ang": 1.597, "bond_order": 0.65, "charge": -0.56, "hydrogen_bonds_accepted": 0, "angle_from_the_leaving_atom": 118}, {"atoms": "Si2–F3", "group": "F", "length_ang": 1.622, "bond_order": 0.6, "charge": -0.6, "hydrogen_bonds_accepted": 0, "angle_from_the_leaving_atom": 102}, {"atoms": "Si2–O4", "group": "O(Si)", "length_ang": 1.622, "bond_order": 0.74, "charge": -1.02, "hydrogen_bonds_accepted": 0, "angle_from_the_leaving_atom": 113}, {"atoms": "Si2–F9", "group": "F", "length_ang": 2.266, "bond_order": 0.17, "charge": -0.61, "hydrogen_bonds_accepted": 1, "angle_from_the_leaving_atom": 81}], "other_changing_bonds": [{"atoms": "F9–H17", "length_ang": 1.245, "bond_order": 0.32}, {"atoms": "O10–H20", "length_ang": 1.509, "bond_order": 0.2}, {"atoms": "O11–H17", "length_ang": 1.117, "bond_order": 0.51}, {"atoms": "O11–H20", "length_ang": 1.036, "bond_order": 0.63}]}, {"point": "intermediate 1", "what": "an adduct", "molecules": "Si₃H₄O₃F₃⁻ + H₃O⁺ + 2 H₂O", "free_energy_at_25_C_kJ_per_mol": {"ωB97M-V": 26.0, "PBE0-D3(BJ)": 28.0, "r²SCAN-D4": 19.5, "LC-ωPBE-D3(BJ)": 24.9, "ωB97M-V in C-PCM": 43.2}, "energy_without_thermal_terms_by_ωB97M-V_kJ_per_mol": -35.4, "centre": "Si2", "centre's_charge": 2.0, "centre's_neighbours": [{"atoms": "Si2–O8", "group": "O(Si), which leaves", "length_ang": 1.684, "bond_order": 0.63, "charge": -1.01, "hydrogen_bonds_accepted": 1}, {"atoms": "Si2–F1", "group": "F", "length_ang": 1.714, "bond_order": 0.49, "charge": -0.61, "hydrogen_bonds_accepted": 1, "angle_from_the_leaving_atom": 91}, {"atoms": "Si2–F3", "group": "F", "length_ang": 1.633, "bond_order": 0.62, "charge": -0.59, "hydrogen_bonds_accepted": 0, "angle_from_the_leaving_atom": 124}, {"atoms": "Si2–O4", "group": "O(Si)", "length_ang": 1.668, "bond_order": 0.67, "charge": -1.03, "hydrogen_bonds_accepted": 0, "angle_from_the_leaving_atom": 112}, {"atoms": "Si2–F9", "group": "F", "length_ang": 1.709, "bond_order": 0.5, "charge": -0.64, "hydrogen_bonds_accepted": 0, "angle_from_the_leaving_atom": 91}]}, {"point": "saddle 2", "what": "Between the two ends of its descents, Si2–O8 breaks and H21 moves from O11 to O8.", "unstable_mode_per_cm": "163i", "that_mode_mostly_changes": ["Si2–O8"], "free_energy_at_25_C_kJ_per_mol": {"ωB97M-V": 34.7, "PBE0-D3(BJ)": 38.7, "r²SCAN-D4": 33.3, "LC-ωPBE-D3(BJ)": 39.4, "ωB97M-V in C-PCM": 38.7}, "energy_without_thermal_terms_by_ωB97M-V_kJ_per_mol": -17.9, "centre": "Si2", "centre's_charge": 2.07, "centre's_neighbours": [{"atoms": "Si2–O8", "group": "OH(Si), which leaves", "length_ang": 2.19, "bond_order": 0.25, "charge": -0.88, "hydrogen_bonds_accepted": 0}, {"atoms": "Si2–F1", "group": "F", "length_ang": 1.629, "bond_order": 0.6, "charge": -0.6, "hydrogen_bonds_accepted": 0, "angle_from_the_leaving_atom": 174}, {"atoms": "Si2–F3", "group": "F", "length_ang": 1.6, "bond_order": 0.64, "charge": -0.57, "hydrogen_bonds_accepted": 0, "angle_from_the_leaving_atom": 80}, {"atoms": "Si2–O4", "group": "O(Si)", "length_ang": 1.604, "bond_order": 0.76, "charge": -1.02, "hydrogen_bonds_accepted": 0, "angle_from_the_leaving_atom": 87}, {"atoms": "Si2–F9", "group": "F", "length_ang": 1.608, "bond_order": 0.62, "charge": -0.56, "hydrogen_bonds_accepted": 1, "angle_from_the_leaving_atom": 81}], "other_changing_bonds": [{"atoms": "O8–H21", "length_ang": 1.031, "bond_order": 0.64}, {"atoms": "O11–H21", "length_ang": 1.522, "bond_order": 0.19}]}, {"point": "the products' complex", "molecules": "Si₃H₆O₄F₃⁻ + H₃O⁺ + H₂O", "free_energy_at_25_C_kJ_per_mol": {"ωB97M-V": 10.8, "PBE0-D3(BJ)": 11.8, "r²SCAN-D4": 3.8, "LC-ωPBE-D3(BJ)": 11.6, "ωB97M-V in C-PCM": 24.8}, "energy_without_thermal_terms_by_ωB97M-V_kJ_per_mol": -53.8, "centre": "Si2", "centre's_charge": 2.01, "centre's_neighbours": [{"atoms": "Si2–O8", "group": "OH(Si), which leaves", "length_ang": 4.494, "bond_order": 0, "charge": -0.86, "hydrogen_bonds_accepted": 1}, {"atoms": "Si2–F1", "group": "F", "length_ang": 1.723, "bond_order": 0.47, "charge": -0.62, "hydrogen_bonds_accepted": 1}, {"atoms": "Si2–F3", "group": "F", "length_ang": 1.637, "bond_order": 0.6, "charge": -0.6, "hydrogen_bonds_accepted": 0}, {"atoms": "Si2–O4", "group": "O(Si)", "length_ang": 1.655, "bond_order": 0.68, "charge": -1.02, "hydrogen_bonds_accepted": 0}, {"atoms": "Si2–F9", "group": "F", "length_ang": 1.694, "bond_order": 0.52, "charge": -0.65, "hydrogen_bonds_accepted": 0}, {"atoms": "Si2–O11", "group": "OH", "length_ang": 1.687, "bond_order": 0.66, "charge": -0.85, "hydrogen_bonds_accepted": 1}]}], "barrier": {"at_25_C_kJ_per_mol": {"ωB97M-V": 40.8, "PBE0-D3(BJ)": 45.2, "r²SCAN-D4": 36.2, "LC-ωPBE-D3(BJ)": 42.8, "ωB97M-V in C-PCM": 49.6}, "range_over_the_methods_kJ_per_mol": 13.4, "that_range_as_percent_of_ωB97M-V's_barrier": 33, "by_ωB97M-V_it_runs": "from the separate reactants to saddle 1", "its_parts_by_ωB97M-V_kJ_per_mol": {"energy_in_a_vacuum": 11.3, "the_continuum": -25.0, "zero_point_energy": 2.8, "thermal_enthalpy": 0.0, "minus_T_times_entropy": 51.8}, "the_same_rise_by_the_structures'_B3LYP-D4_kJ_per_mol": 41.1}, "rates": [{"celsius": 25, "barrier_by_ωB97M-V_kJ_per_mol": 40.8, "log10_of_the_rate_per_second_with_1_mol_per_L_of_etchant": {"ωB97M-V": 5.6, "PBE0-D3(BJ)": 4.9, "r²SCAN-D4": 6.5, "LC-ωPBE-D3(BJ)": 5.3, "ωB97M-V in C-PCM": 4.1}, "log10_of_the_dilute_rate_constant_from_the_separate_reactants_by_ωB97M-V_L_per_mol_s": 5.6}, {"celsius": 80, "barrier_by_ωB97M-V_kJ_per_mol": 50.9, "log10_of_the_rate_per_second_with_1_mol_per_L_of_etchant": {"ωB97M-V": 5.3, "PBE0-D3(BJ)": 4.7, "r²SCAN-D4": 6.0, "LC-ωPBE-D3(BJ)": 5.0, "ωB97M-V in C-PCM": 4.0}}], "net_reaction": {"about": "That bond's reaction with the neutral reagent, between separate molecules in the continuum with no explicit water, each at 1 mol/L but for water, which is pure. Against eight measured equilibria, ωB97M-V's net reactions are 28 kJ/mol (109%) too favourable for the four in which HF replaces a borate's OH, and 6 (47%) off on average for the rest. Against the NBS tables (Wagman et al., J. Phys. Chem. Ref. Data 11, Suppl. 2, 1982), ωB97M-V in SMD hydrates a lone HF 14 kJ/mol (43%) too weakly, and a water 4 kJ/mol (16%) too strongly, which by itself makes the side with HF too high.", "smiles": "F + F[Si]1(F)O[SiH2]O[SiH2]O1 >> O[SiH2]O[SiH2]O[Si](F)(F)F", "free_energy_at_25_C_kJ_per_mol": {"ωB97M-V": -10.3, "PBE0-D3(BJ)": -9.9, "r²SCAN-D4": -16.9, "LC-ωPBE-D3(BJ)": -7.0, "CCSD(T)": -9.5, "ωB97M-V in C-PCM": -7.5}, "energy_without_thermal_terms_by_ωB97M-V_kJ_per_mol": -42.1}, "other_saddles_or_held_points": {"about": "These are the structures' own B3LYP-D4 energies, with no thermal terms, above the reactants' complex. None is on the paths above.", "list": [{"between": ["the products' complex", "an adduct"], "is_a_saddle": true, "energy_kJ_per_mol": 2.2, "changing_bonds_ang": ["Si–O 2.92", "O–H 1.06", "O–H 1.43"]}, {"between": ["an adduct", "an adduct"], "is_a_saddle": true, "energy_kJ_per_mol": 6.9, "changing_bonds_ang": ["O–H 1.19", "O–H 1.23"]}, {"between": ["an adduct", "an adduct"], "is_a_saddle": true, "energy_kJ_per_mol": 7.1, "changing_bonds_ang": ["O–H 1.22", "O–H 1.20"]}, {"between": ["intermediate 1", "an adduct"], "is_a_saddle": true, "energy_kJ_per_mol": 9.4, "changing_bonds_ang": ["Si–O 3.12"]}, {"between": ["the reactants' complex", "an adduct"], "is_a_saddle": true, "energy_kJ_per_mol": 14.1, "changing_bonds_ang": ["Si–O 2.24"]}, {"between": ["intermediate 1", "an adduct"], "is_a_saddle": true, "energy_kJ_per_mol": 18.0, "changing_bonds_ang": ["Si–O 3.20", "O–H 1.46", "O–H 1.05"]}, {"between": ["an adduct", "an adduct"], "is_a_saddle": true, "energy_kJ_per_mol": 27.4, "changing_bonds_ang": ["Si–F 2.28", "F–H 1.07", "O–H 1.30"]}]}, "starts_in_the_search": 9556, "series": ["SiF₂ in a ring of O and SiH₂, in which what changes is the ring's size", "SiF₂–O in the ring SiF₂O(SiH₂O)₂ with each etchant"], "structures_ang": {"the separate cluster": ["F -2.806 -0.756 0.411", "Si -1.591 0.265 0.480", "F -2.207 1.591 1.102", "O -0.420 -0.311 1.424", "Si 1.194 -0.640 1.142", "O 1.447 -0.240 -0.437", "Si 0.514 0.356 -1.658", "O -1.006 0.550 -0.993", "H 2.010 0.212 2.021", "H 1.424 -2.079 1.348", "H 0.427 -0.621 -2.755", "H 1.014 1.671 -2.086"], "the reactants' complex": ["F 3.400 0.154 0.997", "Si 1.849 0.009 0.661", "F 1.750 0.418 -0.870", "O 1.382 -1.515 0.896", "Si 0.232 -2.179 1.909", "O -0.384 -0.922 2.777", "Si -0.224 0.716 2.700", "O 0.996 1.004 1.597", "F -1.241 -0.274 -0.070", "O -0.295 1.007 -3.444", "O -0.778 -1.286 -2.184", "O -1.052 2.288 -1.121", "H -0.804 -2.846 1.107", "H 0.916 -3.109 2.824", "H 0.218 1.222 4.011", "H -1.464 1.358 2.241", "H -1.033 -0.753 -0.975", "H -0.560 1.581 -2.683", "H -0.566 -0.492 -2.759", "H 0.034 -1.818 -2.148", "H -0.912 1.225 -4.159", "H -1.141 1.452 -0.619", "H -0.324 2.760 -0.688"], "saddle 1": ["F 1.430 -0.666 -1.699", "Si 0.023 0.090 -1.704", "F 0.427 1.248 -2.766", "O -1.256 -0.602 -2.423", "Si -2.731 -0.949 -1.741", "O -2.845 -0.029 -0.374", "Si -1.757 0.808 0.536", "O -0.376 0.975 -0.389", "F -0.369 -1.592 -0.238", "O 2.942 -0.087 1.530", "O 1.063 -1.800 1.628", "O 1.955 2.274 0.644", "H -3.771 -0.515 -2.690", "H -2.848 -2.382 -1.427", "H -1.455 0.106 1.793", "H -2.280 2.163 0.783", "H 0.382 -1.695 0.749", "H 2.614 0.797 1.212", "H 3.622 -0.358 0.893", "H 1.819 -1.093 1.580", "H 0.553 -1.624 2.437", "H 1.786 2.924 1.344", "H 1.071 2.008 0.322"], "intermediate 1": ["F 0.135 1.866 -0.833", "Si -0.251 0.572 -1.888", "F -0.925 1.685 -2.874", "O 1.346 0.096 -1.957", "Si 1.880 -1.430 -1.647", "O 0.734 -2.163 -0.704", "Si -0.805 -1.798 -0.238", "O -1.084 -0.218 -0.657", "F -0.715 -0.625 -3.015", "O 1.587 1.375 1.387", "O -2.258 1.116 1.429", "O -0.292 0.834 2.957", "H 3.143 -1.347 -0.889", "H 2.051 -2.207 -2.891", "H -1.753 -2.704 -0.916", "H -0.914 -1.903 1.229", "H -1.150 0.963 2.355", "H 2.201 0.642 1.224", "H 1.135 1.546 0.529", "H -2.433 2.053 1.246", "H 0.535 1.012 2.330", "H -0.264 -0.100 3.233", "H -1.902 0.737 0.589"], "saddle 2": ["F 3.108 -0.613 1.873", "Si 1.973 -0.297 0.748", "F 2.429 1.207 0.452", "O 2.308 -1.472 -0.291", "Si 2.009 -2.302 -1.682", "O 0.602 -1.713 -2.295", "Si -0.405 -0.490 -1.865", "O 0.387 0.305 -0.637", "F 0.713 -0.454 1.735", "O -2.178 -0.704 1.751", "O -0.537 2.591 0.024", "O -2.455 2.032 1.826", "H 3.111 -2.056 -2.628", "H 1.849 -3.728 -1.353", "H -1.680 -1.057 -1.382", "H -0.611 0.430 -2.999", "H -2.529 -1.081 0.929", "H -1.212 -0.759 1.654", "H -2.450 1.043 1.804", "H 0.133 3.145 0.454", "H 0.030 1.233 -0.363", "H -1.250 2.449 0.706", "H -3.344 2.291 1.539"], "the products' complex": ["F 0.665 -1.861 -0.223", "Si 0.814 -1.635 1.479", "F 1.175 -3.227 1.609", "O -0.773 -1.184 1.612", "Si -2.090 -1.021 0.660", "O -1.906 0.223 -0.396", "Si -1.748 1.808 -0.735", "O -0.327 2.412 -0.106", "F 1.063 -1.451 3.144", "O 1.135 -0.463 -2.499", "O 2.027 -0.508 1.160", "O 1.928 1.199 -0.745", "H -3.229 -0.721 1.552", "H -2.331 -2.241 -0.135", "H -2.879 2.564 -0.159", "H -1.612 1.960 -2.192", "H -0.297 2.665 0.832", "H 0.835 -1.094 -1.809", "H 1.120 1.751 -0.509", "H 2.433 -0.131 1.956", "H 1.639 0.615 -1.549", "H 0.333 -0.192 -2.973", "H 2.026 0.528 0.028"]}, "run_times": ["search by a learned potential (OrbMol-v2) plus a model of solvation, 4 runs (11 to 23 atoms): 17 to 1,576 s each on 16 vCPUs (AMD EPYC).", "convergence of saddles, with the descents to their ends, by B3LYP-D4 in C-PCM water, in PySCF, 13 runs (23 atoms): 133 to 1,634 s each on 8 vCPUs (AMD EPYC, Intel Xeon).", "relaxation of the lowest candidates by B3LYP-D4 in C-PCM water, in PySCF, 7 runs (14 to 23 atoms): 244 to 721 s each on 8 vCPUs (AMD EPYC, Intel Xeon).", "vibrations by B3LYP-D4 in C-PCM water, in PySCF, 7 runs (12 to 23 atoms): 109 to 901 s each on 16 vCPUs (AMD EPYC, Intel Xeon).", "def2-TZVPD single points in PySCF, in four functionals in SMD water, and in ωB97M-V also in C-PCM and a vacuum, 16 runs (2 to 23 atoms): 11 to 1,265 s each on 4 vCPUs (AMD EPYC).", "relaxation of the lowest candidates by B3LYP-D4 in C-PCM water, in PySCF, 3 runs (2 to 12 atoms): 12 to 117 s each on 4 vCPUs (AMD EPYC).", "vibrations by B3LYP-D4 in C-PCM water, in PySCF, 2 runs (2 to 11 atoms): 7 to 113 s each on 4 vCPUs (AMD EPYC).", "search by a learned potential (OrbMol-v2) plus a model of solvation (2 atoms): 11 s on 4 vCPUs (AMD EPYC)."]}